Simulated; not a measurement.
{"formula": "Pd2TiSn", "space_group": "Fm-3m", "property": "relaxed structure and ground state", "method": {"name": "RPBE", "program": "dft", "in_general": "The crystal is relaxed with density functional theory in a plane-wave PAW code, using RPBE, a GGA functional, with spin. DFT starts from a learned potential's guess (PET-MAD or PET-OMat) where that lies near the starting structure, and from the starting structure too where the guess goes far. A few collinear magnetic orders are tried wherever a moment survives, and the relaxation keeps the starting symmetry unless such an order lowers it. All this is at 0 K, for perfectly ordered crystals, without zero-point energy, spin–orbit coupling, a Hubbard U or long-range dispersion forces."}, "values": {"volume_Å3_per_atom": 17.34, "density_g_per_cm3": 9.08, "formation_energy_eV_per_atom": -0.568, "band_gap_eV": 0.0, "magnetic_order": "none"}, "structure": {"cell": {"a": 6.522}, "sites": [["Pd", "8c", 0.25, 0.25, 0.25], ["Ti", "4a", 0, 0, 0], ["Sn", "4b", 0.5, 0.5, 0.5]], "relaxed_in": "RPBE", "starting_structure": "a calculated one from the Materials Cloud three-dimensional crystals database, as copied in the data set Massive Atomic Diversity", "before_relaxation": {"space_group": "Fm-3m", "cell": {"a": 6.374}, "sites": [["Pd", "8c", 0.25, 0.25, 0.25], ["Ti", "4a", 0, 0, 0], ["Sn", "4b", 0.5, 0.5, 0.5]]}}, "notes_on_the_results": {"notes": ["Relaxed Pd₂TiSn: space group Fm-3m, 4 atoms in the primitive cell, 17.34 Å³ per atom, 9.08 g/cm³", "Neighbours: Pd has 4 Sn at 2.82 Å, 4 Ti at 2.82 Å and 6 Pd at 3.26 Å. Ti has 8 Pd at 2.82 Å and 6 Sn at 3.26 Å. Sn has 8 Pd at 2.82 Å and 6 Ti at 3.26 Å.", "Formation energy: −0.568 eV per atom, from fcc Pd (space group Fm-3m, ferromagnetic in RPBE, unlike the real metal), hcp Ti (space group P6_3/mmc) and grey Sn (space group Fd-3m).", "Magnetism: no moments. No lower state came from starting with parallel or opposed spins.", "Band gap (RPBE): none, so it is a metal. The density of states at the Fermi level, averaged over about 0.1 eV, is 0.64 per eV per atom."]}, "run_times": {"this_calculation": ["RPBE single point, 7 runs: from 3 s (4 atoms, 5×5×5 k-mesh, spin-polarised) to 20 s (8 atoms, 256 k-points, spin-polarised, light settings) on 4 vCPUs, summing to 60 s.", "RPBE relaxation, 2 runs (4 atoms): 4 s (8×8×8 k-mesh, 5 steps) and 6 s (15×15×15 k-mesh, 3 steps) on 4 vCPUs (AMD EPYC).", "RPBE single point with band energies (4 atoms, 9×9×9 k-mesh, bands at 108 k-points): 11 s on 4 vCPUs (Intel Xeon).", "Together these used 5.4 vCPU-minutes."]}}